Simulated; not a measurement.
{"material": "amorphous SiO₂/largely crystalline HfO₂ with an oxide layer of 50% Ba and 50% In, at 3.6×10¹⁴ cations/cm²", "family": "thinner and thicker dipole layers between amorphous silica and largely crystalline hafnia", "design": {"dopant": "Ba", "codopant": "In", "share": 50, "cations": 4}, "added_cations_1e14_per_cm2": {"Ba": 1.81, "In": 1.81}, "method": "Learned potentials made this structure. NEP89 quenched the two films, and PET-MAD relaxed them, and then, with every mass set to 25 u, melted the middle of the stack at 5000 K, held it at 3200 K for 4.5 ps, cooled it to 1400 K in 9 ps and then to 100 K, and relaxed it. r²SCAN at 500 eV (PAW, Γ point, dipole correction) then relaxed it for up to 12 steps, towards 0.12 eV/Å. Atoms tagged 0 stayed where the potentials put them, and those tagged 2 moved as one body. The undoped stacks' and crystalline oxides' values were calculated beforehand in the DFT code, with the same PAW files. A threshold shift is the vacuum step of a blank, which is the same stack with a layer of HfO₂, less this stack's. The blank's layer has as many cations as this one. What HSE06 adds to the blank is taken from a blank with eight. No cell was tested for whether bonds still join the silica to the hafnia.", "check_against_measurements": "At this dose the method failed its check. With La, Al and Y, mean shifts from the blank were 0.165 V off, where predicting no shift gives 0.166, though the three came out in the measured order. From the stack with no layer, which wasn't the check's zero, they were 0.05 V off. The measured values were interpolated or scaled from other doses, and the other elements and quantities are unchecked at this one. No measured shift was compared for Ba. No measured shift was compared for In.", "limits": "There is no silicon channel, gate metal or fixed charge, and the layer was put at the interface by hand. The potentials have no explicit long-range electrostatics. PET-MAD's energies favour large dipoles more than r²SCAN's do, so it probably exaggerates differences between layers. The slab's free faces can set its gap. The melt's height is fixed by an assumed volume for each oxide, which the added thickness mostly repeats.", "note": "This is one small glass. Its step scatters from glass to glass by 0.6 to 1.2 V, depending on the layer, so only the mean of many is a prediction. A state's shares are as the DFT code divides it among the atoms, and another division would give other shares.", "zero_of_the_shifts": "The blank only adds HfO₂ to HfO₂, which should shift nothing, yet its vacuum step lies 0.21 ± 0.05 V from that of the stack with no layer, for an unknown cause. So the zero of these shifts is unsure by about that much, and those from the blank were mostly more negative than the measured ones.", "threshold_shift_of_all_cells_V": {"mean": -0.468, "standard_error": 0.082, "cells": 128, "mean_from_the_stack_with_no_layer": -0.255}, "r2SCAN": {"vacuum_step_hafnia_less_silica_eV": -1.722, "slab_gap_eV": 3.646, "highest_filled_state_shares": {"O": 0.94, "Si": 0.04, "Hf": 0.0, "In": 0.0, "Ba": 0.02}, "lowest_empty_state_shares": {"O": 0.41, "Si": 0.01, "Hf": 0.57, "In": 0.02, "Ba": 0.0}, "threshold_shift_V": 1.037, "largest_force_left_eV_per_angstrom": 0.102, "dopants": {"Ba": {"effective_coordination_number": 3.62, "oxygen_bond_angstrom": 2.623, "share_of_its_oxygens_on_Si": 1.0, "share_of_its_oxygens_on_Hf": 0.0}, "In": {"effective_coordination_number": 4.33, "oxygen_bond_angstrom": 2.084, "share_of_its_oxygens_on_Si": 0.86, "share_of_its_oxygens_on_Hf": 0.29}}, "Si_O_Si_bridges": 40, "oxygens_on_one_Si": 16, "O_O_bonds": 0}, "structure_from_the_learned_potentials": {"cell_angstrom": [10.5, 10.5, 28.0], "elements": "O O O Si O Si Si Si O O O O O O Si O Si Si O O O O O O Si O Si O O Si Si Si O Si O O O Si Si O O O O O O O O Si O O O Si O Si O O O O O O Si O Si O Si O Si O Si O Si O O O O O O O Hf O O O O O O Hf Hf Hf O Hf O Hf O O Hf O O O O O O O O O O Hf O O Hf O O O O Hf O Hf Hf O O O O Hf O Hf O O Hf O O O Hf Hf O O Hf Hf Hf Hf O Hf Hf O O Hf In O O O O O Ba Ba In", "tags": "101000111111111001111000110001010101111100111011101011100000001001110000112112112122122211111222121211211222112211112222212112211111212222212221111111111", "positions_angstrom": [[5.746, 8.004, 11.441], [4.009, 0.845, 5.759], [1.2, 10.23, 11.996], [4.506, 9.771, 5.874], [3.148, 3.468, 6.226], [2.521, 4.906, 6.822], [3.111, 5.103, 9.778], [9.057, 2.975, 9.227], [6.33, 0.13, 12.228], [1.368, 3.632, 12.282], [9.59, 2.326, 12.72], [6.982, 10.058, 14.993], [1.667, 5.695, 10.234], [7.198, 7.388, 14.693], [7.267, 1.068, 15.49], [4.399, 2.02, 8.119], [7.486, 9.611, 6.065], [3.953, 2.168, 9.713], [2.826, 1.512, 12.88], [2.867, 1.028, 10.189], [10.219, 7.883, 10.401], [7.993, 0.663, 5.924], [10.472, 0.589, 6.308], [8.596, 8.468, 5.651], [5.409, 9.634, 11.361], [7.015, 5.851, 10.583], [9.773, 7.464, 6.206], [3.448, 8.718, 5.162], [9.188, 4.302, 8.336], [2.602, 0.382, 11.656], [3.411, 1.947, 6.821], [5.889, 6.663, 15.326], [0.634, 7.739, 5.317], [10.366, 3.361, 11.735], [2.069, 1.305, 7.479], [9.349, 8.93, 14.261], [3.849, 9.81, 11.844], [8.013, 8.77, 15.11], [2.541, 3.088, 13.296], [7.761, 3.283, 10.135], [2.666, 6.396, 6.114], [0.243, 10.16, 8.704], [1.602, 7.299, 12.323], [3.132, 3.53, 10.079], [4.125, 3.544, 13.443], [9.349, 5.873, 6.134], [5.732, 9.89, 9.765], [1.28, 7.197, 10.804], [1.879, 8.122, 9.521], [8.902, 1.745, 8.202], [5.261, 2.16, 10.603], [9.834, 4.478, 6.847], [4.345, 5.889, 10.502], [7.737, 4.535, 11.184], [10.332, 2.728, 10.217], [1.863, 9.152, 7.002], [10.144, 7.732, 7.783], [6.03, 9.548, 5.292], [9.42, 3.087, 6.042], [0.948, 4.583, 6.996], [9.185, 1.55, 6.602], [3.348, 5.159, 8.18], [5.686, 6.786, 10.343], [7.209, 9.273, 7.628], [2.166, 7.961, 5.888], [8.852, 1.221, 15.759], [0.366, 8.527, 9.012], [6.972, 3.997, 12.509], [1.078, 0.036, 7.364], [4.611, 9.432, 7.471], [5.838, 8.989, 8.426], [5.655, 7.423, 8.814], [9.412, 4.39, 15.341], [6.133, 6.656, 16.985], [1.67, 4.296, 22.785], [9.339, 4.7, 11.661], [5.696, 7.737, 19.182], [4.109, 0.786, 22.835], [9.912, 1.003, 17.473], [0.608, 4.317, 19.111], [1.705, 2.549, 20.829], [5.661, 9.495, 17.313], [1.669, 0.795, 22.782], [6.922, 7.79, 22.786], [0.577, 0.82, 19.2], [5.547, 4.29, 21.312], [0.299, 4.292, 21.31], [8.215, 6.039, 22.41], [3.394, 5.779, 16.919], [7.106, 2.378, 18.697], [6.807, 2.114, 14.339], [2.116, 5.865, 18.66], [0.677, 6.161, 17.147], [4.112, 4.288, 22.836], [5.546, 0.788, 21.313], [9.36, 0.791, 22.838], [3.074, 0.826, 18.885], [1.707, 9.54, 20.828], [8.296, 8.72, 16.753], [9.363, 4.29, 22.835], [0.32, 9.576, 17.256], [0.523, 7.876, 19.223], [9.678, 2.543, 21.02], [3.842, 2.534, 16.828], [3.165, 4.216, 19.015], [8.213, 9.538, 22.411], [9.683, 9.544, 21.022], [4.43, 2.538, 21.022], [7.116, 9.406, 18.694], [2.13, 3.654, 14.781], [6.957, 6.041, 20.826], [9.681, 6.041, 21.016], [2.961, 7.758, 18.743], [3.84, 4.203, 15.679], [3.173, 9.632, 16.987], [10.086, 4.332, 17.127], [8.212, 2.54, 22.413], [4.432, 9.537, 21.02], [6.958, 9.535, 20.829], [6.922, 4.292, 22.782], [1.671, 7.789, 22.779], [4.487, 0.699, 17.474], [1.708, 6.037, 20.823], [9.776, 7.616, 17.708], [8.835, 2.922, 17.962], [4.432, 6.038, 21.02], [0.296, 0.794, 21.312], [8.317, 0.525, 18.648], [5.746, 0.813, 19.173], [6.293, 4.227, 19.0], [1.83, 9.563, 18.668], [2.062, 2.632, 18.767], [9.363, 7.788, 22.832], [8.301, 7.823, 19.11], [0.299, 7.79, 21.307], [5.55, 7.788, 21.313], [2.963, 6.038, 22.408], [2.962, 2.54, 22.411], [4.112, 7.788, 22.836], [7.023, 6.12, 18.724], [2.963, 9.537, 22.41], [6.955, 2.539, 20.83], [6.919, 0.789, 22.782], [4.393, 7.869, 17.308], [8.376, 3.469, 13.971], [8.728, 5.76, 17.76], [0.789, 2.525, 17.15], [4.577, 7.636, 15.282], [5.559, 5.12, 15.024], [6.417, 1.576, 16.824], [9.149, 10.185, 11.95], [1.686, 8.749, 14.179], [5.616, 2.238, 12.566]]}, "structure_after_r2SCAN": {"cell_angstrom": [10.5, 10.5, 28.0], "elements": "O O O Si O Si Si Si O O O O O O Si O Si Si O O O O O O Si O Si O O Si Si Si O Si O O O Si Si O O O O O O O O Si O O O Si O Si O O O O O O Si O Si O Si O Si O Si O Si O O O O O O O Hf O O O O O O Hf Hf Hf O Hf O Hf O O Hf O O O O O O O O O O Hf O O Hf O O O O Hf O Hf Hf O O O O Hf O Hf O O Hf O O O Hf Hf O O Hf Hf Hf Hf O Hf Hf O O Hf In O O O O O Ba Ba In", "tags": "101000111111111001111000110001010101111100111011101011100000001001110000112112112122122211111222121211211222112211112222212112211111212222212221111111111", "positions_angstrom": [[5.721, 7.932, 11.437], [4.009, 0.845, 5.759], [1.142, 10.05, 11.854], [4.506, 9.771, 5.874], [3.148, 3.468, 6.226], [2.521, 4.906, 6.822], [3.092, 5.06, 9.767], [9.068, 2.973, 9.22], [6.29, 0.012, 12.237], [1.323, 3.547, 12.356], [9.555, 2.186, 12.668], [7.091, 9.628, 14.853], [1.64, 5.647, 10.194], [7.337, 6.924, 14.577], [7.395, 0.642, 15.356], [4.399, 2.02, 8.119], [7.486, 9.611, 6.065], [3.929, 2.123, 9.708], [2.636, 1.317, 12.897], [2.836, 0.982, 10.18], [10.236, 7.842, 10.377], [7.993, 0.663, 5.924], [10.472, 0.589, 6.308], [8.596, 8.468, 5.651], [5.365, 9.544, 11.346], [6.983, 5.781, 10.606], [9.773, 7.464, 6.206], [3.448, 8.718, 5.162], [9.188, 4.302, 8.336], [2.529, 0.26, 11.598], [3.411, 1.947, 6.821], [6.06, 6.159, 15.236], [0.634, 7.739, 5.317], [10.334, 3.276, 11.755], [2.069, 1.305, 7.479], [9.437, 8.535, 14.131], [3.806, 9.729, 11.813], [8.118, 8.329, 14.995], [2.463, 2.886, 13.333], [7.754, 3.239, 10.114], [2.666, 6.396, 6.114], [0.243, 10.16, 8.704], [1.649, 7.209, 12.273], [3.114, 3.489, 10.071], [4.083, 3.267, 13.448], [9.349, 5.873, 6.134], [5.717, 9.861, 9.776], [1.287, 7.157, 10.76], [1.893, 8.091, 9.489], [8.902, 1.745, 8.202], [5.235, 2.087, 10.598], [9.834, 4.478, 6.847], [4.326, 5.847, 10.488], [7.695, 4.453, 11.195], [10.345, 2.748, 10.207], [1.863, 9.152, 7.002], [10.144, 7.732, 7.783], [6.03, 9.548, 5.292], [9.42, 3.087, 6.042], [0.948, 4.583, 6.996], [9.185, 1.55, 6.602], [3.348, 5.159, 8.18], [5.668, 6.733, 10.321], [7.209, 9.273, 7.628], [2.166, 7.961, 5.888], [8.98, 0.733, 15.652], [0.383, 8.524, 9.0], [6.908, 3.848, 12.486], [1.078, 0.036, 7.364], [4.611, 9.432, 7.471], [5.838, 8.989, 8.426], [5.655, 7.423, 8.814], [9.477, 4.051, 15.288], [6.323, 6.189, 16.885], [1.821, 3.765, 22.674], [9.28, 4.603, 11.736], [5.839, 7.219, 19.072], [4.26, 0.256, 22.724], [10.027, 0.488, 17.373], [0.745, 3.791, 19.005], [1.856, 2.018, 20.717], [5.795, 8.996, 17.196], [1.82, 0.265, 22.67], [7.072, 7.259, 22.675], [0.709, 0.295, 19.087], [5.697, 3.759, 21.201], [0.449, 3.762, 21.198], [8.365, 5.508, 22.298], [3.582, 5.32, 16.886], [7.247, 1.869, 18.583], [6.923, 1.755, 14.267], [2.242, 5.379, 18.572], [0.83, 5.644, 17.053], [4.262, 3.758, 22.725], [5.697, 0.257, 21.202], [9.51, 0.261, 22.726], [3.212, 0.309, 18.776], [1.858, 9.01, 20.716], [8.428, 8.241, 16.629], [9.513, 3.76, 22.724], [0.458, 9.06, 17.135], [0.662, 7.342, 19.104], [9.828, 2.013, 20.908], [3.96, 2.035, 16.718], [3.281, 3.704, 18.894], [8.364, 9.008, 22.3], [9.834, 9.013, 20.911], [4.58, 2.008, 20.911], [7.243, 8.893, 18.572], [2.149, 3.372, 14.868], [7.107, 5.51, 20.715], [9.832, 5.51, 20.905], [3.105, 7.269, 18.657], [3.975, 3.757, 15.642], [3.299, 9.124, 16.87], [10.256, 3.815, 17.01], [8.362, 2.01, 22.301], [4.582, 9.007, 20.908], [7.108, 9.004, 20.717], [7.072, 3.762, 22.671], [1.822, 7.259, 22.668], [4.619, 0.192, 17.362], [1.858, 5.507, 20.712], [9.904, 7.093, 17.596], [8.974, 2.407, 17.85], [4.582, 5.508, 20.908], [0.446, 0.263, 21.201], [8.441, 0.014, 18.547], [5.878, 0.298, 19.059], [6.427, 3.71, 18.894], [1.967, 9.05, 18.546], [2.194, 2.111, 18.656], [9.514, 7.258, 22.721], [8.441, 7.319, 18.988], [0.449, 7.259, 21.196], [5.7, 7.257, 21.201], [3.113, 5.507, 22.297], [3.112, 2.009, 22.3], [4.262, 7.257, 22.725], [7.176, 5.598, 18.617], [3.113, 9.006, 22.299], [7.106, 2.008, 20.718], [7.069, 0.258, 22.671], [4.528, 7.36, 17.203], [8.296, 3.305, 13.935], [8.901, 5.224, 17.728], [0.915, 1.988, 17.04], [4.729, 7.089, 15.185], [5.775, 4.59, 14.997], [6.548, 1.093, 16.715], [9.105, 10.001, 11.949], [1.676, 8.613, 14.136], [5.629, 2.057, 12.546]]}, "run_times": ["melt and quench of 2 cells with the learned potential PET-MAD, 64 runs (153 atoms): 2,117 to 4,718 s each on 4 vCPUs (AMD EPYC, Intel Xeon).", "r²SCAN relaxation, 128 runs (153 atoms): 93 to 873 s each on 16 vCPUs (AMD EPYC, Intel Xeon).", "HSE06 single point, 4 runs (153 atoms): 339 to 853 s each on 16 vCPUs (AMD EPYC, Intel Xeon)."]}